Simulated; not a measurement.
{"formula": "CuSi2P3", "space_group": "Cc", "property": "elastic stiffness", "method": {"name": "r²SCAN, from the stresses under strains of about 1% with the atoms relaxed, at 0 K", "program": "dft", "known_error": "In our tests of r²SCAN on semiconductors and insulators without moments, the bulk modulus was typically 6% from the measured one (167 crystals), and the shear modulus 4%, mostly too high (57)."}, "notes": ["The constants are the independent ones, in Voigt's notation, with x along a and y in the plane of a and b.", "The first three moduli are a polycrystal's, as Hill's means of Reuss's and Voigt's bounds, and they give the sound speeds and the Debye temperature. The hydrostatic bulk modulus is a single crystal's, in the limit of zero pressure. The minimum conductivity is Cahill's estimate of what vibrations alone would carry in the same solid fully disordered, at high temperature, and isn't the crystal's.", "An elastically stable crystal can still have unstable vibrations."], "values": {"bulk_modulus_GPa": 105, "shear_modulus_GPa": 66.3, "young_modulus_GPa": 164, "poisson_ratio": 0.24, "elastically_stable": true, "elastic_constants_GPa": {"C11": 210, "C12": 60.6, "C13": 49.0, "C22": 208, "C23": 48.7, "C33": 214, "C44": 56.8, "C55": 57.0, "C66": 73.6, "C15": 16.1, "C25": -17.7, "C35": -0.8, "C46": -16.6}, "density_g_per_cm3": 3.3, "hydrostatic_bulk_modulus_GPa": 105, "bulk_modulus_bounds_GPa": [105, 105], "shear_modulus_bounds_GPa": [63.5, 69.1], "universal_anisotropy_index": 0.43, "bulk_over_shear_modulus": 1.59, "young_moduli_along_x_y_z_GPa": [178, 176, 197], "linear_compressibilities_along_x_y_z_per_TPa": [3.08, 3.16, 3.24], "longitudinal_sound_speed_km_per_s": 7.66, "transverse_sound_speed_km_per_s": 4.48, "mean_sound_speed_km_per_s": 4.97, "debye_temperature_K": 566, "minimum_lattice_thermal_conductivity_W_per_m_K": 1.4}, "structure": {"cell": {"a": 6.383, "b": 11.104, "c": 6.389, "beta": 109.06}, "sites": [["Cu", "4a", 0, 0.0859, 0], ["Si", "4a", 0.0054, 0.249, 0.4969], ["Si", "4a", 0.4834, 0.0824, 0.4958], ["P", "4a", 0.1176, 0.0832, 0.3728], ["P", "4a", 0.1245, 0.2527, 0.8769], ["P", "4a", 0.1267, 0.4183, 0.3739]], "relaxed_in": "r²SCAN", "starting_structure": "a calculated one from the Alexandria database"}, "ground_state": {"method": "r²SCAN", "program": "dft", "energy_above_hull_meV_per_atom": 0, "magnetic_order": "none"}, "notes_on_the_results": {"notes": ["The remaining notes are on the crystal's structure and ground state.", "At its size, the gap in r²SCAN is typically 20 to 40% too narrow, by our tests, and can be under half the real one."]}, "run_times": {"this_property": ["r²SCAN relaxation in a fixed cell for the elastic constants, 8 runs (12 atoms, 294 k-points): from 43 s (4 steps) to 2.1 min (5 steps) on 16 vCPUs, summing to 9.8 min."]}}